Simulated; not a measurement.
{"property": "capture of carriers at a defect's level", "host": "wurtzite AlN", "formula": "AlN", "space_group": "P6_3mc", "defect": "B on a site of Al next to Ge on a site of Al", "symbol": "B_Al–Ge_Al", "level": "(0/-1)", "method": "Every value is calculated by DFT, and not measured, in our plane-wave PAW DFT code. Each is under its method's name: the screened hybrid HSE06; DD-r²SCAN, which is r²SCAN with a share of 1/ε∞ = 0.236 of unscreened exact exchange; the middle-range hybrid HISS; or plain r²SCAN, whose gap is too narrow. The cell has 160 sites, on r²SCAN's lattice, with one mean-value k-point and smooth cutoffs centred on 480 eV (HSE06 and HISS) and 510 eV (DD-r²SCAN and r²SCAN). Each charge's start came from a search of many sites, shapes and spins in r²SCAN and HSE06, on an earlier build. HSE06 relaxed those starts. To find two states that a downhill path joins, one charge's structure is then given the other charge and relaxed. Each method relaxed both states at those spins, and followed each along the line through the minima, with closed shells kept unpolarised. Lower electronic states were searched for at both minima's structures, and not at the other points. The points take a looser SCF tolerance than the default, which moved a test's energy by under 0.2 meV. Where the carrier leaves its orbital on the defect, the difference of the two curves is extended as a straight line. Levels have Kumagai and Oba's correction (Phys. Rev. B 89, 195205), and count from that method's own band edges. The ions beyond the cell are added, as a second vibration that a point charge displaces, to the relaxation energies, Huang–Rhys factors, light, barriers and cross-sections. Cross-sections follow Alkauskas, Yan and Van de Walle (Phys. Rev. B 90, 075202), on each method's anharmonic curves. All take HSE06's electron–phonon coupling with the bands within 26 meV of the edge, uncorrected for the cell's charge, and a point charge's Sommerfeld factor at HSE06's harmonic mean mass. That analysis is by our own code. There is no spin–orbit coupling, dispersion term, vibrational entropy or narrowing of the gap by vibrations.", "lab_check": {"result": "This kind missed most of the marks that were set before it was compared with measurements. Only its levels passed. The figures are HSE06's, mostly for Si, Ge and GaN, and no gate oxide or silicon nitride was checked.", "levels": "Passed in HSE06 and DD-r²SCAN, and missed in the other two. 55 of 57 were found, and missed by 0.13 eV on average (10% of the gap), and by up to 0.67. DD-r²SCAN's missed by 0.13, HISS's by 0.18 and r²SCAN's by 0.28. Differences within a host missed by 0.14 eV, which is 90% of their mean size, though those over 0.2 eV had the right sign in 93% of pairs. The only three in oxides (Ga₂O₃ and ZnO) were all about 0.4 eV too shallow (34 to 71% of their depth). HSE06's gaps of GaN and AlN are 8% too narrow, and the other hybrids' 5 to 16% too wide. Oxides' gaps may be further off.", "relaxation_energies": "Missed. 20 were too large by 0.17 eV on average (53% of the measured mean), as an offset and not a factor, and the other hybrids' were larger still. In GaN about 0.07 eV of that comes from how the measured ones are defined. Changes within a host were good to 28%, and those over 0.1 eV had the right sign in 96% of pairs. Ten phonon energies were 37% too low, largely as they leave out the ions beyond the cell.", "light": "Missed. All 16 energies were too low, by 0.45 eV on average (17%; DD-r²SCAN's missed by 12% and HISS's by 11%) and by up to 1.3 in ZnO, though changes over 0.2 eV within a host all had the right sign. Ten widths in GaN were within 11% on average, but their order was unreliable.", "cross_sections": "Missed badly. 30 of 44 got a value. The 16 that release under three times their relaxation energy were off by a median factor of 10, and by up to 10⁵. The other 14 were off by a median factor of about 6,000, and by up to 10¹⁰ or more, nearly all too low, as were all 7 at attractive centres.", "barriers": "Missed. The cross-sections' own had a value for only 11, which missed by 0.02 eV on average, or as much as their size. Of the 16 classical barriers on the curves, 8 were under 0.1 eV, and the rest were 0.12 to 2.3 eV. So a high barrier or a small cross-section here doesn't show that the real capture is slow."}, "known_error": "A random sample, of 69 levels of 25 defects, was repeated in HSE06 in a cell about twice as large, at one k-point. In gaps over 2 eV the levels moved by 0.3% of the gap on average, the relaxation energies by 1.5% of their mean and the barriers by 5% of theirs. In narrower gaps those were 1.3%, 7% and 27%, the last mostly in a few cases. Cross-sections typically moved under twofold, but at worst by over 10⁵ (in Ge). By the later, fuller set of those repeats, about one in nine distances between the minima, and one in seven Huang–Rhys factors, moved by 10% or more. Searching 26 crossings in all coordinates changed their barriers by about 20% of their mean, and lowered 5 by over 0.1 eV. In a small cell, VASP's HSE06 repeated 172 sums of the two relaxation energies to 0.3% of their mean in the wider gaps, and to 0.5% in the narrower. In one more it ended in another electronic state, and was 55% higher. A barrier that rests on an extended curve is rough. Searching 61 defects again, with three times the random moves, found a lower state at 7 of their 183 stable charges (4%).", "definitions": "Q is the mass-weighted distance along the straight line from the higher charge's minimum (x = 0) to the lower's (x = 1). A charge's relaxation energy is its energy at the other's structure above its own minimum. Its phonon energy is from the cell's curvature along Q about that minimum, and its Huang–Rhys factor counts the phonons in its relaxation. A barrier on the curves is the least classical energy at which the two states meet, with the carrier at its band's edge. Tunnelling or a crossing off the line can make a real activation energy far lower, and a repulsive centre's field adds to it. Marcus's is (released − λ)²/4λ, for the mean relaxation energy λ, where the two are within twofold. A capture is inverted if it releases more than the final charge's relaxation energy. Light's energies are vertical ones, between the level and that band's edge. They're given where they lie in the gap and both charges keep the carrier on the defect, and don't show that it glows. A width is at half height, for a Gaussian. It takes one vibration along the line for all those in the cell, and so is narrower than they would give wherever soft and stiff ones both take part. A cross-section is for direct capture by many phonons alone, into one final structure, and is the coefficient over √(3kT/m), with the density-of-states mass. It leaves out capture through excited or hydrogen-like states, other vibrations, Auger capture and light, so a real one can be far larger. The carrier is taken to be in its band, though many oxides trap holes by themselves. A host's atom between the sites, with an empty site beside it, has sometimes just swung aside by about 1 Å, with its bonds whole. A small v is a vacancy.", "notes_with_values_in_HSE06_unless_they_name_another_method": ["Some of these results are doubtful; see the notes after them."], "band_gap_eV": {"HSE06": 5.59, "DD-r²SCAN": 6.65, "HISS": 6.62, "r²SCAN": 4.91}, "level_above_valence_band_eV": {"HSE06": 3.84, "DD-r²SCAN": 4.41, "HISS": 4.33, "r²SCAN": 3.34}, "distance_between_the_minima_u½Å": {"HSE06": 2.08, "DD-r²SCAN": 1.95, "HISS": 1.96, "r²SCAN": 2.03}, "longest_move_of_an_atom_Å": {"HSE06": 0.37, "DD-r²SCAN": 0.34, "HISS": 0.34, "r²SCAN": 0.35}, "part_of_each_relaxation_energy_from_ions_beyond_the_cell_eV": 0.2, "states": [{"charge": 0, "net_spin_μB": 1, "structure_in_HSE06": "One B lies 0.46 Å from a 4-fold site of Al, with 3 N at 1.47 to 1.57 Å. One Ge lies on a 4-fold site of Al, with 4 N at 1.92 to 2.30 Å. Those two atoms are 3.25 Å apart.", "relaxation_energy_eV": {"HSE06": 1.14, "DD-r²SCAN": 1.17, "HISS": 1.2, "r²SCAN": 1.1}, "phonon_energy_meV": {"HSE06": 43, "DD-r²SCAN": 47, "HISS": 48, "r²SCAN": 43}, "Huang_Rhys_factor": {"HSE06": 24.0, "DD-r²SCAN": 23.0, "HISS": 23.0, "r²SCAN": 23.0}}, {"charge": -1, "net_spin_μB": 0, "structure_in_HSE06": "One B lies 0.68 Å from a 4-fold site of Al, with 3 N at 1.38 to 1.57 Å. One Ge lies on a 4-fold site of Al, with 3 N at 1.99 to 2.03 Å. Those two atoms are 3.43 Å apart.", "relaxation_energy_eV": {"HSE06": 1.27, "DD-r²SCAN": 1.25, "HISS": 1.29, "r²SCAN": 1.21}, "phonon_energy_meV": {"HSE06": 47, "DD-r²SCAN": 48, "HISS": 49, "r²SCAN": 47}, "Huang_Rhys_factor": {"HSE06": 25.0, "DD-r²SCAN": 23.0, "HISS": 24.0, "r²SCAN": 23.0}}], "electron_capture": {"reaction": "B_Al–Ge_Al(0) + e⁻ → B_Al–Ge_Al(-1)", "centre": "neutral", "energy_released_eV": {"HSE06": 1.75, "DD-r²SCAN": 2.23, "HISS": 2.29, "r²SCAN": 1.56}, "barrier_on_the_curves_eV": {"HSE06": 0.05, "r²SCAN": 0.03}, "Marcus's_barrier_eV": {"HSE06": 0.06, "DD-r²SCAN": 0.22, "HISS": 0.22, "r²SCAN": 0.04}, "emitted_light_eV": {"HSE06": 0.48, "DD-r²SCAN": 0.98, "HISS": 1.0, "r²SCAN": 0.35}, "its_width_at_0_K_eV": {"DD-r²SCAN": 0.63, "HISS": 0.64}, "absorbed_light_that_frees_the_carrier_eV": {"HSE06": 2.9, "DD-r²SCAN": 3.41, "HISS": 3.49, "r²SCAN": 2.66}, "direct_multiphonon_cross_section_at_300_K_cm²": {"HSE06": 1e-14, "DD-r²SCAN": 3.1e-16, "HISS": 3.2e-16, "r²SCAN": 1.6e-14}, "its_range_among_the_hybrids_in_decades": 1.5, "in_HSE06": {"coupling_eV_per_u½Å": 0.079, "coupling_taken_at": "B_Al–Ge_Al(-1)", "Sommerfeld_factor_at_300_K": 1.0, "coefficient_at_300_K_cm³_per_s": 2.1e-07, "cross_section_cm²": {"150 K": 1.1e-14, "450 K": 9.8e-15}, "its_activation_energy_near_300_K_eV": 0.0}}, "hole_capture": {"reaction": "B_Al–Ge_Al(-1) + h⁺ → B_Al–Ge_Al(0)", "centre": "attractive", "energy_released_eV": {"HSE06": 3.84, "DD-r²SCAN": 4.41, "HISS": 4.33, "r²SCAN": 3.34}, "barrier_rests_on_an_extended_curve_in": "HSE06, DD-r²SCAN, HISS and r²SCAN", "barrier_on_the_curves_eV": {"DD-r²SCAN": "over 2.5", "HISS": "over 2.5"}, "Marcus's_barrier_eV": {"HSE06": 1.43, "DD-r²SCAN": 2.12, "HISS": 1.9, "r²SCAN": 1.03}, "emitted_light_eV": {"HSE06": 2.7, "DD-r²SCAN": 3.24, "HISS": 3.12, "r²SCAN": 2.24}, "its_width_at_0_K_eV": {"HSE06": 0.57, "DD-r²SCAN": 0.59, "HISS": 0.6, "r²SCAN": 0.56}, "absorbed_light_that_frees_the_carrier_eV": {"HSE06": 5.11, "DD-r²SCAN": 5.66, "HISS": 5.62, "r²SCAN": 4.56}, "doubts_on_the_cross_section": "In HSE06 the capture releases over three times its relaxation energy, where one vibration gives far too little, and other routes usually take over. An attractive centre often captures much faster through its hydrogen-like states.", "direct_multiphonon_cross_section_at_300_K_cm²": {"HSE06": "under 1e-24", "DD-r²SCAN": "under 1e-24", "HISS": "under 1e-24", "r²SCAN": 3.8e-23}, "in_HSE06": {"coupling_eV_per_u½Å": 0.058, "coupling_taken_at": "B_Al–Ge_Al(0)", "Sommerfeld_factor_at_300_K": 16.0}}, "agreement_between_methods": {"the_level_lies": {"in the gap's upper half": "HSE06, DD-r²SCAN, HISS and r²SCAN"}, "the_lower_barrier_on_the_curves_is": {"the electron's": "HSE06, DD-r²SCAN, HISS and r²SCAN"}, "the_electron's_capture_is": {"inverted": "HSE06, DD-r²SCAN, HISS and r²SCAN"}, "the_hole's_capture_is": {"inverted": "HSE06, DD-r²SCAN, HISS and r²SCAN"}, "range_of_λ_among_the_hybrids_as_percent_of_its_mean": 3}, "atoms_in_HSE06": {"orbital_that_takes_the_carrier": "By Löwdin's projections at x = 0.5 and one k-point, which can make like atoms differ, it has 36% on Ge1 (mostly s), 17% on N1 (mostly p), 10% on N6 (mostly p) and 7% on B1 (mostly p), and 2% on the half of the atoms that is furthest from the defect.", "bonds_and_near_distances_that_change_most_Å_from_0_to_-1": ["N1–Ge1 2.305 → 2.640", "N1–B1 1.472 → 1.384", "N5–Ge1 1.922 → 1.989", "N4–Ge1 1.920 → 1.985", "N6–Ge1 1.989 → 2.035", "Al1–N3 1.925 → 1.888"], "columns": "atom | place at x = 0, in Å from the defect's middle | move to x = 1, in Å | moments at x = 0 and 1, in μB | Bader charges likewise", "nearest_atoms": ["B1 | -0.94 0.55 -1.20 | -0.19 0.11 -0.03 | 0.05 0.00 | 2.19 2.18", "Ge1 | 0.94 -0.55 1.20 | -0.06 0.02 0.06 | 0.29 0.00 | 1.54 1.10", "N1 | -0.87 0.51 0.27 | -0.30 0.18 -0.12 | 0.20 0.00 | -2.23 -2.35", "N2 | -2.00 -0.42 -1.84 | -0.05 0.00 -0.06 | 0.01 0.00 | -2.42 -2.43", "N3 | -0.64 1.95 -1.84 | -0.02 0.05 -0.06 | 0.01 0.00 | -2.42 -2.43", "N4 | 2.56 0.31 0.62 | 0.02 -0.01 0.02 | 0.05 0.00 | -2.22 -2.26", "N5 | 1.02 -2.38 0.62 | 0.02 -0.03 0.01 | 0.06 0.00 | -2.22 -2.26", "N6 | 1.04 -0.60 3.19 | 0.05 -0.03 0.10 | 0.11 0.00 | -2.25 -2.31", "N7 | 1.02 -0.59 -1.88 | 0.09 -0.05 -0.03 | 0.00 0.00 | -2.35 -2.39", "Al1 | -0.57 2.06 -3.76 | 0.00 0.01 -0.03 | 0.00 0.00 | 2.48 2.48"]}, "curves_in_HSE06": {"columns": "x | Q in u½Å | the cell's energy in eV above its own minimum, of B_Al–Ge_Al(0) | of B_Al–Ge_Al(-1). Brackets mark a point that the curve leaves out, as one charge's electrons are changing their state there or before it, and a dash one that wasn't obtained.", "points": ["-2.10 | -4.38 | 3.392 | –", "-1.29 | -2.68 | 1.237 | (3.714)", "-0.80 | -1.67 | 0.578 | (2.956)", "-0.38 | -0.80 | 0.138 | 1.953", "0.00 | 0.00 | 0.000 | 1.074", "0.25 | 0.52 | 0.060 | 0.617", "0.50 | 1.04 | 0.238 | 0.278", "0.75 | 1.56 | 0.533 | 0.070", "1.00 | 2.08 | 0.944 | 0.000", "1.35 | 2.82 | 1.718 | 0.144", "1.72 | 3.58 | 2.761 | 0.604", "2.09 | 4.36 | (4.040) | 1.403", "2.48 | 5.18 | (5.400) | 2.599"]}, "host_crystal": {"primitive_cell_Å": ["3.1071 0.0000 0.0000", "-1.5536 2.6908 0.0000", "0.0000 0.0000 4.9789"], "supercell_matrix": [[-4, 0, 0], [1, -2, 2], [2, 5, 0]], "nearest_image_Å": 12.4, "means_over_directions_in_r²SCAN": {"optical_permittivity": 4.24, "static_permittivity": 8.23, "mean_longitudinal_optical_phonon_meV": 113}, "masses_of_one_band_and_valley_in_HSE06": {"electron": {"density_of_states": 0.3, "harmonic_mean": 0.3}, "hole": {"density_of_states": 1.6, "harmonic_mean": 0.64}}}, "notes_on_the_results": {"notes_with_values_in_HSE06_unless_they_name_another_method": ["This B_Al–Ge_Al(0) lies 0.20 eV above the lowest that was found at that charge, and so is metastable. The level between the two charges' lowest states is at 4.04 eV from the valence band's edge.", "B_Al–Ge_Al(0) is never the lowest charge (a negative U), by at least 0.43 eV: +1 and -1 are equal at 4.46 eV from the valence band's edge."]}, "run_times": ["HSE06 relaxation and search for lower electronic states in our DFT code, 4 runs (160 atoms): 19 to 24 s each on one H100.", "HSE06 in our DFT code: both charges' relaxations, the points of both curves, and the searches for lower electronic states (160 atoms): 168 s on one H100.", "HSE06 relaxation of the perfect supercell, and band edges in the primitive cell, in our DFT code (160 atoms): 16 s on one H200.", "HSE06 electron–phonon couplings with the band edges in our DFT code (160 atoms): 105 s on one H100.", "DD-r²SCAN in our DFT code: both charges' relaxations, the points of both curves, and the searches for lower electronic states (160 atoms): 166 s on one H100.", "DD-r²SCAN relaxation of the perfect supercell, and band edges in the primitive cell, in our DFT code (160 atoms): 17 s on one H200.", "HISS in our DFT code: both charges' relaxations, the points of both curves, and the searches for lower electronic states (160 atoms): 170 s on one H100.", "HISS relaxation of the perfect supercell, and band edges in the primitive cell, in our DFT code (160 atoms): 34 s on one H200.", "r²SCAN in our DFT code: both charges' relaxations, the points of both curves, and the searches for lower electronic states (160 atoms): 703 s on 32 vCPUs (AMD EPYC 9755).", "r²SCAN relaxation of the perfect supercell, and band edges in the primitive cell, in our DFT code (160 atoms): 12 s on one H200."]}